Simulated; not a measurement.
{"formula": "C14H14Cl2CuN2O", "space_group": "P2_1", "property": "refractive index and optical absorption", "method": {"name": "r²SCAN+rVV10 by independent particles, moved to HSE06's gap, without excitons, local fields, phonons or spin–orbit coupling", "program": "dft", "known_error": "We have no test on magnets, and in our tests on 54 other crystals with direct gaps over 1.2 eV, it missed the refractive index measured below the gap by 3% on average."}, "notes": ["The onsets share the error of HSE06's gap. In our tests on nine magnetic oxides of copper, HSE06's gap was always wider than the measured one, by 1.4 eV on average.", "Coordinates of k are in the reciprocal axes of the conventional cell.", "The remaining notes are on the crystal's structure and ground state.", "r²SCAN binds monovalent Cu in oxides too weakly against divalent Cu and the metal, by about 0.1 eV for each Cu atom in our test against measurement. So it makes Cu₂O unstable against CuO and Cu, though the real one is stable. r²SCAN binds monovalent Cu in halides too weakly against divalent Cu and the metal, by 0.3 to 0.5 eV for each Cu atom in our tests against measurement. So it makes the real CuCl, CuBr and CuI unstable, and halides with less Cu too stable.", "Without a U, the gap in r²SCAN+rVV10 of a compound with moments on an open d shell can be several times too narrow.", "r²SCAN+rVV10 can choose the wrong magnetic order, or give one to a crystal that really has none."], "caution": "Some of these results are doubtful; see the notes after them.", "values": {"refractive_index_at_long_wavelengths": 1.79, "electronic_permittivity": 3.21, "refractive_index_at_589_nm": 1.84, "refractive_index_at_589_nm_by_polarisation": {"along b": 1.64, "perpendicular to the bc plane": 1.88, "along c": 1.97}, "birefringence_at_long_wavelengths": 0.296, "birefringence_at_589_nm": 0.33, "abbe_number": 22, "onset_of_direct_absorption_at_1_per_μm_eV": 3.31, "onset_above_band_gap_eV": 0.0, "onset_of_direct_absorption_at_10_per_μm_eV": 4.9, "direct_absorption_at_589_nm_per_μm": 0, "efficiency_of_an_ideal_solar_cell_0.5_μm_thick_by_direct_absorption_percent": 1.3}, "structure": {"cell": {"a": 9.326, "b": 7.923, "c": 9.724, "beta": 104.88}, "sites": [["N", "2a", 0.1479, -0.0011, 0.3863], ["N", "2a", 0.1863, 0.0732, 0.1261], ["H", "2a", 0.0204, 0.3924, 0.3593], ["H", "2a", 0.1154, 0.1656, 0.7802], ["H", "2a", 0.1455, 0.6519, 0.1982], ["H", "2a", 0.2447, 0.4441, 0.5544], ["H", "2a", 0.2416, 0.884, 0.7272], ["H", "2a", 0.3176, 0.5997, 0.0455], ["H", "2a", 0.3338, 0.0425, 0.6533], ["H", "2a", 0.3539, 0.5234, 0.8077], ["H", "2a", 0.34, 0.8316, 0.5998], ["H", "2a", 0.3742, 0.1754, 0.8898], ["H", "2a", 0.4195, -0.0034, 0.0031], ["H", "2a", 0.4314, 0.2011, 0.0771], ["H", "2a", 0.448, 0.499, 0.4688], ["H", "2a", 0.4917, 0.6864, 0.4571], ["Cu", "2a", 0.3408, 0.0712, 0.3074], ["C", "2a", 0.0102, 0.4314, 0.4632], ["C", "2a", 0.0257, 0.0233, 0.278], ["C", "2a", 0.046, 0.0634, 0.1405], ["C", "2a", 0.052, 0.6289, 0.1075], ["C", "2a", 0.0788, 0.5908, 0.975], ["C", "2a", 0.0916, 0.1359, 0.8808], ["C", "2a", 0.12, 0.5081, 0.7062], ["C", "2a", 0.1351, 0.4599, 0.5714], ["C", "2a", 0.1318, 0.9536, 0.5134], ["C", "2a", 0.2113, 0.1088, 0.0004], ["C", "2a", 0.2244, 0.578, 0.9544], ["C", "2a", 0.244, 0.5374, 0.8245], ["C", "2a", 0.2688, 0.9263, 0.6303], ["C", "2a", 0.3677, 0.1215, 0.9909], ["O", "2a", 0.4891, 0.5978, 0.5274], ["Cl", "2a", 0.3228, 0.3618, 0.3011], ["Cl", "2a", 0.4447, 0.818, 0.2644]], "relaxed_in": "r²SCAN+rVV10", "starting_structure": "a measured one from the Crystallography Open Database"}, "ground_state": {"method": "r²SCAN+rVV10", "program": "dft", "energy_above_hull_meV_per_atom": 173, "magnetic_order": "antiferromagnetic"}, "notes_on_the_results": {"notes": ["Every transition is moved up by 1.81 eV, which makes the least direct gap 3.31 eV, as in HSE06. That is also its band gap.", "The transition across r²SCAN+rVV10's least direct gap, at the zone-boundary point k = (0.5, 0, −0.5), is weak: its Kane energy 2|p|²/m is 0.02 eV, as a mean over polarisations. The first transition at that point whose mean Kane energy is 1 eV or more lies 1.93 eV higher.", "Some polarisation reaches 1 per μm at 3.31 eV, and each has done so by 3.54 eV. But they don't all reach it at once until 4.71 eV.", "Up to 10 eV, the mean ε₂, smoothed by 0.1 eV, has 7 peaks, of which the lowest in energy and the most prominent are 0.22 at 3.5 eV, 7.3 at 5.5 eV, 2.2 at 6.5 eV and 2.0 at 8.7 eV.", "The shift exceeds the gap that it corrects, so the strength of the absorption near the edge is uncertain. Where that absorption is strong, the index is uncertain too, even at long wavelengths. In a magnet one shift for all transitions is crude, and those within an ion's own shell, which colour many such crystals, are missing. Local fields, which are strong in a molecule or a molecular ion, would lower the index most along its bonds, and can halve the birefringence, though they hardly changed a carbonate's."]}, "run_times": {"this_property": ["HSE06 single point with band energies (68 atoms, 18 k-points, bands at 7 k-points, spin-polarised): 1.9 min on 32 vCPUs (AMD EPYC).", "r²SCAN+rVV10 single point with independent-particle optics (68 atoms, 60 k-points, 30-point k-mesh for the optics, 285 bands, k·p interpolation between the k-points, spin-polarised): 4.0 min on 16 vCPUs (AMD EPYC).", "r²SCAN+rVV10 single point with independent-particle optics (68 atoms, 60 k-points, 1 k-point for the optics, 89 empty bands, spin-polarised): 3.5 min on 16 vCPUs (AMD EPYC).", "Together these used 3.0 vCPU-hours."]}}